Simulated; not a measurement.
{"material": "Pnma YF₃(111) on Im-3m Nb(110)", "what": "A dielectric film's permittivity, and the inverse capacitance of its ideal interface, calculated in r²SCAN+rVV10", "check_against_measurements": "The interface capacitance from this method failed its check against measurements, so it is only an ideal, abrupt interface's and shouldn't be taken for a real device's. On six measured capacitors it did worse than guessing, being about 60 m²/F too low for two of amorphous Al₂O₃, for which sapphire stood in, and from 7 too low to 9 too high for the others. The permittivities were far better than guessing, but also missed the bars that were set beforehand: the static one through a few crystals with soft modes, and the electronic one narrowly.", "cell": {"method": "Both lattices are from r²SCAN+rVV10 in VASP, and the electrode is strained to fit the film. This is the pair's smallest fit, whose faces needn't be those that would grow. The learned potential PET-MAD, with D3's dispersion, relaxed 32 placings and chose the endings and how the two lie. r²SCAN+rVV10 in our DFT code then relaxed the stack to 0.01 eV/Å, within any symmetry that it nearly had, and with the electrode's last 3 Å held where that potential left it. The DFT runs have no spin. It wasn't searched for unstable modes, and nothing tests whether the two would react.", "film": {"bulk_lattice_lengths_A": [6.37, 6.835, 4.34], "atoms": 112, "thickness_between_outer_atoms_A": 22.1, "plane_at_the_interface_before_relaxing": "2 F"}, "electrode": {"bulk_lattice_lengths_A": [3.294, 3.294, 3.294], "atoms": 40, "thickness_between_outer_atoms_A": 9.5, "plane_at_the_interface_before_relaxing": "8 Nb", "strain_in_the_plane": "+1.6% and −4.6%"}, "shortest_distance_across": "2.15 Å, from the electrode's Nb to the film's F"}, "definitions": "The permittivity is along the film's normal. For a film of thickness t, 1/C per area is t/(ε ε₀) plus this one interface's inverse capacitance, and a capacitor's other interface adds its own. t counts from where the film would begin if all its atoms had the density of its middle, and each Å by which that plane is moved into the film adds 11.29/ε m²/F. A negative value only means that the film acts thinner than t. The added oxide thickness is the same quantity in Å of SiO₂. The electrode's imperfect screening is included. A small part of that, the Fermi level's rise within its bands, was worked out from its levels outside the program. Here t counts from 1.58 Å above the electrode's highest atom. Our DFT code's own output counts t from the input's dielectric_boundary, midway between the two sides, and lacks that small part, so it prints another value.", "with_relaxed_ions": {"method": "r²SCAN+rVV10, on 4×4 k-points with 0.15 eV of Gaussian smearing. A charged sheet over the film draws in 3×10¹² electrons per cm², and the values come from a straight line through the potential's change in the film. The ions relax in its field, at 0 K, with the film free along its normal and in shear but clamped in its plane. Constant forces cancel those that the first relaxation left.", "program": "Our DFT code (PAW, 500 eV)", "known_error": "The permittivity was a median of 4% from measurements at room temperature, on 39 crystals, but four of the five measured above 30 came out 18 to 110% too high. The inverse capacitance failed its check, and in trials on about 40 stacks a thicker film, a tighter relaxation or an electrode's finer k-mesh moved it by up to 0.8 m²/F, but for one that then fell into another structure.", "warnings": ["Some of these results are doubtful; see the notes after them."], "errors_from_the_lines_bend_and_any_leak_alone": {"permittivity": 0.2, "inverse_capacitance_m2_per_F": 0.2}, "static_permittivity": 11.4, "inverse_interface_capacitance_m2_per_F": -1.1, "added_oxide_thickness_A": -0.4, "notes_on_the_results": {"warnings": ["The gate stack's results may be inaccurate because the permittivity varies by 1.6% near the middle of the film. Use a thicker film of one material."]}}, "with_frozen_ions": {"method": "r²SCAN+rVV10, on 4×4 k-points with 0.15 eV of Gaussian smearing. A charged sheet over the film draws in 3×10¹² electrons per cm², and the values come from a straight line through the potential's change in the film. The ions are frozen.", "program": "Our DFT code (PAW, 500 eV)", "known_error": "The permittivity was 5% too high on average, against 36 measured crystals. This inverse capacitance wasn't compared with measurements. A k-mesh twice as fine moved it by up to 0.3 m²/F on ten electrodes. VASP repeated it within 0.5 on five of the six stacks that had a value in both codes.", "errors_from_the_lines_bend_and_any_leak_alone": {"permittivity": 0.0006, "inverse_capacitance_m2_per_F": 0.01}, "electronic_permittivity": 2.57, "inverse_interface_capacitance_m2_per_F": -0.7, "added_oxide_thickness_A": -0.2}, "bulk_crystal": {"method": "The dielectric response of the film's bulk crystal in r²SCAN+rVV10, along the film's normal, at 0 K and in a fixed cell", "program": "our DFT code", "known_error": "Against measurements, the electronic value was 5% too high on average (41 crystals). The static one was a median of 5% off (43), but up to 60% too high where a mode is soft, and over three times too high in rutile.", "pressure_at_this_lattice_GPa": 0.1, "static_permittivity": 11.2, "electronic_permittivity": 2.57}, "structure": {"about": "As relaxed above. The first 112 atoms are the film's.", "cell_in_the_plane_A": [[7.708, 0.0], [2.443, 7.719]], "symbols": "F F F F Y F F Y Y F F Y F F F F F F F F Y F F Y Y F F Y F F F F F F F F Y F F Y Y F F Y F F F F F F F F Y F F Y Y F F Y F F F F F F F F Y F F Y Y F F Y F F F F F F F F Y F F Y Y F F Y F F F F F F F F Y F F Y Y F F Y F F F F Nb Nb Nb Nb Nb Nb Nb Nb Nb Nb Nb Nb Nb Nb Nb Nb Nb Nb Nb Nb Nb Nb Nb Nb Nb Nb Nb Nb Nb Nb Nb Nb Nb Nb Nb Nb Nb Nb Nb Nb", "positions_A": "5.80 4.93 39.34; 2.59 7.19 39.05; 5.81 1.80 38.77; 3.60 3.47 38.73; 3.83 5.58 38.31; 1.70 1.61 38.16; 5.66 7.12 38.28; 7.23 5.47 37.83; 3.86 1.51 37.68; 8.01 7.47 37.46; 1.75 5.09 37.51; 7.41 1.10 37.42; 7.65 3.41 37.08; 5.29 4.87 36.74; 3.51 7.09 36.67; 5.55 2.12 36.24; 3.19 3.05 36.17; 7.61 5.61 35.67; 3.49 0.32 35.65; 1.01 1.68 35.53; 1.31 3.89 35.19; 9.30 7.68 35.02; 3.15 5.24 34.98; 4.86 3.71 34.76; 3.77 7.41 34.45; 5.48 5.87 34.26; 7.05 3.40 34.16; 7.34 7.20 34.03; 5.15 1.73 33.70; 2.78 3.09 33.62; 8.76 5.44 33.49; 3.03 0.41 33.08; 0.72 1.34 32.98; 5.15 3.98 32.53; 3.43 6.35 32.43; 8.76 7.73 32.31; 6.58 2.26 31.99; 6.85 6.06 31.88; 8.42 3.58 31.77; 2.41 2.05 31.61; 9.05 5.72 31.26; 3.04 4.19 31.08; 4.60 1.72 30.97; 4.89 5.52 30.85; 5.15 7.77 30.54; 0.34 1.43 30.43; 6.32 3.80 30.32; 3.04 6.45 29.89; 8.42 7.37 29.79; 2.70 2.31 29.35; 8.69 4.67 29.25; 6.31 6.06 29.14; 4.13 0.60 28.83; 4.41 4.39 28.70; 5.98 1.92 28.61; -0.03 0.38 28.43; 6.61 4.06 28.07; 0.59 2.52 27.90; 4.60 7.77 27.80; 2.44 3.85 27.67; 2.70 6.10 27.36; 8.04 7.49 27.25; 3.87 2.13 27.15; 8.30 4.78 26.71; 5.98 5.71 26.61; 0.25 0.64 26.17; 6.24 3.01 26.07; 3.87 4.39 25.96; 4.13 6.65 25.65; 1.97 2.72 25.52; 3.53 0.25 25.42; 7.67 6.44 25.25; 4.16 2.39 24.89; 5.86 0.86 24.71; 2.16 6.10 24.63; 7.70 2.18 24.50; 7.96 4.43 24.19; 5.59 5.81 24.07; 1.42 0.47 23.97; 5.86 3.12 23.53; 3.54 4.03 23.43; 7.96 6.70 23.00; 3.79 1.35 22.87; 1.42 2.73 22.78; 1.69 4.97 22.48; 7.23 1.05 22.32; 3.53 6.30 22.27; 5.23 4.77 22.06; 1.72 0.74 21.73; 5.86 6.91 21.55; 7.43 4.42 21.45; 5.25 0.52 21.31; 5.53 2.75 21.02; 3.13 4.15 20.86; 9.09 6.49 20.81; 3.40 1.41 20.29; 1.09 2.37 20.22; 5.60 5.05 19.80; 3.76 7.35 19.83; 6.63 1.04 19.50; 6.92 3.29 19.28; 7.23 7.09 19.15; 8.71 4.64 18.96; 2.79 3.07 18.79; 9.40 6.72 18.59; 3.41 5.22 18.40; 4.95 2.91 18.39; 5.25 6.65 18.23; 3.03 1.12 17.73; 0.64 2.50 17.72; 6.48 4.83 17.24; 3.31 7.63 17.46; 8.26 5.15 6.00; 6.99 4.19 8.27; 8.27 5.14 10.64; 7.00 4.15 13.06; 8.33 5.16 15.37; 8.31 2.26 6.00; 7.04 1.30 8.27; 8.31 2.27 10.68; 7.06 1.30 13.04; 8.34 2.28 15.54; 5.68 6.12 6.00; 4.41 5.16 8.27; 5.68 6.12 10.64; 4.39 5.17 12.97; 5.70 6.05 15.19; 5.72 3.22 6.00; 4.46 2.26 8.27; 5.73 3.23 10.64; 4.46 2.26 13.01; 5.65 3.15 15.41; 5.77 0.33 6.00; 6.95 7.09 8.27; 5.77 0.33 10.65; 6.94 7.10 12.99; 5.75 0.34 15.25; 3.14 4.19 6.00; 1.87 3.23 8.27; 3.14 4.20 10.65; 1.87 3.21 13.06; 3.10 4.28 15.24; 3.19 1.29 6.00; 1.92 0.33 8.27; 3.18 1.30 10.65; 1.93 0.35 13.05; 3.26 1.26 15.49; 3.09 7.08 6.00; 9.53 6.12 8.27; 3.09 7.10 10.64; 9.53 6.12 12.98; 3.12 7.11 15.38"}, "run_times": ["structure search with the learned potential PET-MAD and D3 (152 atoms): 340 s on 16 vCPUs (AMD EPYC).", "r²SCAN+rVV10 relaxation of the stack in our DFT code (152 atoms): 1,220 s on 32 vCPUs (AMD EPYC).", "r²SCAN+rVV10 gating of the stack with frozen ions in our DFT code (152 atoms): 692 s on 32 vCPUs (AMD EPYC).", "r²SCAN+rVV10 gating of the stack with relaxed ions in our DFT code (152 atoms): 2,678 s on 60 vCPUs (Intel Xeon).", "r²SCAN+rVV10 dielectric response of the bulk crystal in our DFT code (16 atoms): 50 s on 16 vCPUs (AMD EPYC)."]}